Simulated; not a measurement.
{"formula": "SrPd2GaSn", "space_group": "P4/nmm", "property": "orbital make-up of the electronic states", "method": {"name": "r²SCAN, with Löwdin's projections of the states", "program": "our DFT code", "known_error": "In our tests on 61 crystals, our DFT code and VASP agreed within 0.05 eV on a centre and 1 point on a share nine times in ten, but another choice of orbitals often changes a share by 10 to 60% of itself, and typically moves a centre by 0.1 eV, or by 0.3 for an early metal's d and 0.7 for a metal's p."}, "notes": ["Our DFT code projects the states on free atoms' orbitals, made orthogonal by Löwdin's method, and our own script averages over energy, so counts and shares are approximate.", "A shell's centre is the mean energy of the middle 80% of its filled states, over all its element's atoms, and its marks are the means around their 10% and 90% points. Its count includes its share of the bonds, so a formally empty shell has one too.", "Energies are from the Fermi level, and states are counted down to −12 eV, or −17 for Ga 4s, Ga 4p, Sn 5s and Sn 5p. A shell may have gaps between its marks, so its centre is a mean and needn't be a level. Weight in a distant band can pull a mark far out, and the centre too.", "Densities of states are of both spins, and are converged to about 5%, except beside narrow peaks and in dips. Those at the Fermi level are averaged over about 0.1 eV, so beside a steep edge they take in its tail.", "The rest of the states lies in shells that aren't named, such as most elements' outer s, or in no orbital, as between the atoms. Most metals' empty p shells aren't projected on, so their neighbours' counts and shares take in part of that weight.", "The empty d shell of Sr is projected on for the shares, and not for the counts.", "The d shell of Sr is wide enough to take in part of the neighbours' states, so its weight at the Fermi level can be too high.", "These states are calculated without spin–orbit coupling, which would split Sn 5p."], "values": {"filled_shells": {"Pd 4d": {"electrons_per_atom": 9.4, "centre_eV": -3.31, "lower_mark_eV": -4.5, "upper_mark_eV": -2.1}, "Ga 4s": {"electrons_per_atom": 1.3, "centre_eV": -6.37, "lower_mark_eV": -8.3, "upper_mark_eV": -1.7}, "Ga 4p": {"electrons_per_atom": 2.2, "centre_eV": -2.69, "lower_mark_eV": -6.1, "upper_mark_eV": -0.3}, "Sn 5s": {"electrons_per_atom": 1.5, "centre_eV": -7.6, "lower_mark_eV": -8.7, "upper_mark_eV": -2.1}, "Sn 5p": {"electrons_per_atom": 3.0, "centre_eV": -2.69, "lower_mark_eV": -4.6, "upper_mark_eV": -0.4}}, "states_at_the_fermi_level_per_eV_per_atom": 0.54, "mean_states_per_eV_per_atom_in_ranges_from_the_fermi_level": {"−1.5 to 0 eV": 0.45, "−0.3 to 0 eV": 0.54, "0 to 0.3 eV": 0.53, "0 to 1.5 eV": 0.42}, "shares_at_the_fermi_level_percent": {"Ga 4p": 27, "Sn 5p": 23, "Sr 4d": 20, "Pd 4d": 19, "Sn 5s": 2, "Ga 4s": 2, "the rest": 7}, "states_at_the_fermi_level_per_eV_per_atom_of_its_element": {"Sr 4d": 0.54, "Pd 4d": 0.26, "Ga 4s": 0.043, "Ga 4p": 0.73, "Sn 5s": 0.067, "Sn 5p": 0.62}}, "structure": {"origin_choice": 2, "cell": {"a": 4.605, "c": 10.25}, "sites": [["Sr", "2c", 0.25, 0.25, 0.2528], ["Pd", "2a", 0.75, 0.25, 0], ["Pd", "2c", 0.25, 0.25, 0.6058], ["Ga", "2b", 0.75, 0.25, 0.5], ["Sn", "2c", 0.25, 0.25, 0.8673]], "relaxed_in": "r²SCAN", "starting_structure": "a calculated one from the Open Quantum Materials Database"}, "ground_state": {"method": "r²SCAN", "program": "our DFT code", "energy_above_hull_meV_per_atom": 38, "magnetic_order": "none"}, "notes_on_the_results": {"notes": ["Within 1.5 eV of the Fermi level the density of states, per eV and atom and averaged over about 0.1 eV, is highest (0.58) at −0.45 eV. Within 1.5 eV of the Fermi level it is lowest (0.24) at −1.45 eV."]}, "run_times": {"this_property": ["Our DFT code, r²SCAN single point with density of states, 2 runs (10 atoms, 256 k-points, 1,372-point k-mesh for the density of states): 19 s each on 16 vCPUs (AMD EPYC).", "Of these, the runs added for the analysis of the shells (methods run: r²SCAN) used 5.1 vCPU-minutes.", "Of these, the runs added for the analysis of the Fermi level (methods run: r²SCAN) used 5.1 vCPU-minutes.", "A calculation may also rest on runs that weren't added for it."]}}